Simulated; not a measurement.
{"formula": "Ag2Cr2O7", "space_group": "P-1", "property": "band gap", "method": {"name": "HSE06, without phonons or spin–orbit coupling, but for the values that name the coupling", "program": "dft", "known_error": "We have no test on chromates, and in our tests on 35 oxides of other early transition metals with wide gaps, HSE06 lay 1.0 eV above the measured edge of absorption on average."}, "notes": ["The chromate ion also absorbs light below this gap, by an excitation within the ion, so the gap is no edge of absorption.", "HSE06's band edges were sought on its k-mesh, at points where the ground state's bands lie at or near their edges, and where its own levels pointed to a narrower gap. So a place that symmetry doesn't fix is usually taken from those bands, and is only rough.", "Coordinates of k are in the reciprocal axes of the conventional cell.", "The remaining notes are on the crystal's structure and ground state.", "A crystal with this formula and space group has been made, but this one began from another, predicted structure, and needn't have the same arrangement of atoms."], "caution": "The crystal's structure or ground state is in some doubt; see the notes after the results.", "structure": {"cell": {"a": 6.791, "b": 6.983, "c": 7.046, "alpha": 66.88, "beta": 81.02, "gamma": 81.09}, "sites": [["Ag", "2i", 0.0636, 0.2349, 0.2458], ["Ag", "2i", 0.3572, 0.4065, 0.7275], ["Cr", "2i", 0.1324, 0.729, 0.2455], ["Cr", "2i", 0.406, 0.8736, 0.8158], ["O", "2i", -0.0172, 0.6178, 0.1671], ["O", "2i", 0.0125, 0.8549, 0.3854], ["O", "2i", 0.2524, 0.9105, 0.0274], ["O", "2i", 0.2826, 0.745, 0.7323], ["O", "2i", 0.304, 0.5548, 0.369], ["O", "2i", 0.4403, 0.1052, 0.6522], ["O", "2i", 0.3842, 0.2617, 0.0973]], "relaxed_in": "r²SCAN", "starting_structure": "a calculated one from the Alexandria database"}, "values": {"band_gap_eV": 2.49, "gap_type": "indirect", "valence_top_at": "near k = (0, 0.59, 0.33)", "conduction_bottom_at": "near k = (−0.2, 0.23, 0.39)", "least_direct_gap_eV": 2.55, "least_direct_gap_at": "near k = (−0.1, 0.33, 0.5)", "band_gap_with_spin_orbit_eV": 2.46}, "ground_state": {"method": "r²SCAN", "program": "dft", "energy_above_hull_meV_per_atom": 0, "band_gap_eV": 1.52, "magnetic_order": "none"}, "notes_on_the_results": {"notes": ["The gap with spin–orbit coupling is HSE06's, less the 0.03 eV that the coupling takes from the gap in r²SCAN on this structure.", "The remaining notes are on the crystal's structure and ground state.", "The crystal's relaxation moved far from the starting structure."]}, "run_times": {"this_property": ["HSE06 single point with band energies (22 atoms, 36 k-points, bands at 12 k-points): 58 s on 16 vCPUs (Intel Xeon).", "r²SCAN+SOC single point with band energies (22 atoms, 36 k-points, with a search for the band edges over many further k-points): 42 s on 16 vCPUs (Intel Xeon).", "Together these used 27 vCPU-minutes.", "Of these, the runs added for a study of the band edges with spin–orbit coupling (methods run: r²SCAN+SOC) used 11 vCPU-minutes.", "A calculation may also rest on runs that weren't added for it."]}}